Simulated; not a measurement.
{"formula": "NiIrCu2", "space_group": "P4mm", "property": "magnetic ground state among collinear orders", "method": {"name": "r²SCAN", "program": "dft", "known_error": "On metals of V to Ni other than oxides and halides in our tests, it told rightly whether a magnet has a net moment or is an antiferromagnet in 82 of 96, made strong magnets' net moments 14% too large on average, and gave moments to 13 of 22 that have no magnetic order. Its competing phases and elements may have used any of our builds. Put on one zero, their energies agreed within 0.13 meV per atom in nine of ten, but about one magnetic run in fifty ended in another state."}, "notes": ["The moments are spins alone, and a site's is that within a sphere whose radius is about 0.4 of its atom's shortest bond.", "A label such as Cu1 counts that element's sites, in the structure's order.", "The values with spin–orbit coupling rest on a further run, with no atom moved and the spins started along c. All the others leave it out.", "The polarisation is averaged over about 0.1 eV.", "Moments that are too large can reverse the polarisation's sign, as they do in iron.", "In our tests r²SCAN made most magnetic metals' net moments too large, a few by over half. A weak moment can be several times too large, and even a large one may not be real.", "The magnetic orders were compared without spin–orbit coupling, which is strong on Ir, and can change which is lowest."], "caution": "Some of these results are doubtful; see the notes after them.", "values": {"magnetic_order": "ferromagnetic", "kind_of_order_is_decided_in_this_method": false, "net_moment_μB_per_formula_unit": 1.41, "magnetisation_T": 0.34, "site_moments_μB": {"Ni": 0.74, "Ir": 0.67, "Cu1": 0.04}, "spin_polarisation_at_fermi_level_percent": 12, "with_spin_orbit": {"sizes_of_spin_moments_μB": {"Ni": 0.68, "Ir": 0.6}, "net_spin_moment_μB_per_formula_unit": 1.27}, "without_it_on_the_same_k_points": {"sizes_of_spin_moments_μB": {"Ni": 0.73, "Ir": 0.67}, "net_spin_moment_μB_per_formula_unit": 1.39}, "list_of_orders": [{"order": "parallel spins", "energy_meV_per_magnetic_atom": 0}, {"order": "spins opposed in none of the Ni–Ni pairs at 2.65 Å, all of the Ir–Ni pairs at 5.49 Å and all of the Ni–Ni pairs at 6.87 Å", "energy_meV_per_magnetic_atom": 6.2}, {"order": "spins opposed in half of the Ni–Ni pairs at 2.65 Å and all at 6.87 Å (0.3 μB on Ni and no moment on Ir)", "energy_meV_per_magnetic_atom": 26}]}, "structure": {"cell": {"a": 2.654, "c": 6.857}, "sites": [["Ni", "1a", 0, 0, 0], ["Ir", "1b", 0.5, 0.5, 0.2491], ["Cu", "1a", 0, 0, 0.5202], ["Cu", "1b", 0.5, 0.5, 0.7606]], "relaxed_in": "r²SCAN", "starting_structure": "a calculated one from the Alexandria database"}, "ground_state": {"method": "r²SCAN", "program": "dft", "energy_above_hull_meV_per_atom": 83}, "notes_on_the_results": {"notes": ["By their coarse meshes of k-points, the list's energies can be several meV off.", "The magnetic order is undecided, since the lowest states are too close to rank with confidence. One of them has opposed spins and no net moment, and the values are for another.", "This is the lowest state found from 13 collinear starts. The list's distances and energies, per Ni or Ir atom, are from rougher runs with fewer k-points, on the structure relaxed from parallel spins. With the two compared states relaxed and with the full k-points, the best other state lies 3.0 meV per Ni or Ir atom higher. The list leaves out further states, from +29 up."]}}